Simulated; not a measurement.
{"formula": "PaPuV2O8", "space_group": "P1", "property": "electric field gradients and quadrupole couplings", "method": {"name": "r²SCAN+U (U = 1 eV on Pu and 1 eV on V)", "program": "dft", "known_error": "In our tests on 74 crystals, none a known magnet or with a U, 83 quadrupole couplings lay typically 10% from the measured ones, but small ones can be far off, and in four salts with nearly degenerate d orbitals Fe's Mössbauer splittings were mostly 1.6 to 3 times too large."}, "notes": ["The gradients are for atoms at rest. Vzz is the tensor's principal value of largest size. A coupling is the size of eQVzz/h, for the isotope's tabulated quadrupole moment Q (Stone, IAEA, INDC(NDS)-0833, 2021). A site's number counts its element's sites in the structure's order.", "Spin–orbit coupling is left out, which can move the gradients at and beside Pa and Pu. In our tests it moved some heavy elements' by next to nothing, and Bi's in Bi₂Se₃ by over half.", "The gradients are those of the magnetic state, whose order, uneven filling of the orbitals or slight distortion can give a site a gradient or an asymmetry that the structure's symmetry forbids. Where it makes a site's atoms differ, the largest is given. An NQR line leaves out the hyperfine field of that order, which would split it.", "The remaining notes are on the crystal's structure and ground state.", "Few compounds of Pa have been made, so a missing competing phase is likelier than usual.", "In our tests on oxides, the gap in r²SCAN with a U missed measured ones by 0.5 eV on average, and was about as often too wide as too narrow.", "r²SCAN+U can choose the wrong magnetic order, or give one to a crystal that really has none.", "With a U, an order of the d orbitals can distort a crystal far more than it really does."], "caution": "Some of these results are doubtful; see the notes after them.", "structure": {"cell": {"a": 4.981, "b": 5.26, "c": 6.397, "alpha": 111.12, "beta": 109.57, "gamma": 97.05}, "sites": [["Pa", "1a", 0, 0, 0], ["Pu", "1a", 0.2311, 0.7248, 0.4616], ["V", "1a", 0.4567, 0.4541, 0.907], ["V", "1a", 0.7699, 0.2675, 0.5447], ["O", "1a", 0.0594, 0.1045, 0.6628], ["O", "1a", 0.1813, 0.6634, 0.8012], ["O", "1a", 0.3082, 0.4104, 0.1428], ["O", "1a", 0.4093, 0.0183, 0.3207], ["O", "1a", 0.6141, 0.5678, 0.6654], ["O", "1a", 0.6262, 0.1407, 0.7904], ["O", "1a", 0.8363, 0.7346, 0.1449], ["O", "1a", 0.903, 0.303, 0.3127]], "relaxed_in": "r²SCAN+U (U = 1 eV on Pu and 1 eV on V)", "starting_structure": "a calculated one from the Alexandria database"}, "values": {"sites": {"Pa": {"Vzz_1e21_V_per_m2": null}, "Pu": {"Vzz_1e21_V_per_m2": null}, "V1": {"Vzz_1e21_V_per_m2": -6.0, "asymmetry": 0.32, "Vzz_axis": "at 41° to its shortest bond (to O)", "isotope": "51V", "quadrupole_coupling_size_MHz": 7.54, "highest_NQR_line_MHz": 1.6}, "V2": {"Vzz_1e21_V_per_m2": 2.68, "asymmetry": 0.8, "Vzz_axis": "at 63° to its shortest bond (to O)", "isotope": "51V", "quadrupole_coupling_size_MHz": 3.37, "highest_NQR_line_MHz": 0.673}, "O1": {"Vzz_1e21_V_per_m2": 2.52, "asymmetry": 0.83, "isotope": "17O", "quadrupole_coupling_size_MHz": 1.56, "highest_NQR_line_MHz": 0.424}, "O2": {"Vzz_1e21_V_per_m2": -1.65, "asymmetry": 0.92, "isotope": "17O", "quadrupole_coupling_size_MHz": 1.02, "highest_NQR_line_MHz": 0.274}, "O3": {"Vzz_1e21_V_per_m2": 2.99, "asymmetry": 0.63, "isotope": "17O", "quadrupole_coupling_size_MHz": 1.85, "highest_NQR_line_MHz": 0.521}, "O4": {"Vzz_1e21_V_per_m2": 3.24, "asymmetry": 0.44, "isotope": "17O", "quadrupole_coupling_size_MHz": 2.0, "highest_NQR_line_MHz": 0.58}, "O5": {"Vzz_1e21_V_per_m2": 2.6, "asymmetry": 0.91, "isotope": "17O", "quadrupole_coupling_size_MHz": 1.61, "highest_NQR_line_MHz": 0.432}, "O6": {"Vzz_1e21_V_per_m2": -1.32, "asymmetry": 0.72, "isotope": "17O", "quadrupole_coupling_size_MHz": 0.817, "highest_NQR_line_MHz": 0.227}, "O7": {"Vzz_1e21_V_per_m2": 3.02, "asymmetry": 0.56, "isotope": "17O", "quadrupole_coupling_size_MHz": 1.87, "highest_NQR_line_MHz": 0.532}, "O8": {"Vzz_1e21_V_per_m2": 3.26, "asymmetry": 0.53, "isotope": "17O", "quadrupole_coupling_size_MHz": 2.02, "highest_NQR_line_MHz": 0.576}}}, "ground_state": {"method": "r²SCAN+U", "program": "dft", "energy_above_hull_meV_per_atom": 39, "magnetic_order": "ferromagnetic"}, "notes_on_the_results": {"notes": ["In 10²¹ V/m², Vzz comes out as −39.7 (asymmetry 0.48) at Pa and +40.0 (asymmetry 0.30) at Pu. That isn't given as a value, since the f shell may be partly filled, and this calculation can't be relied on for which of its orbitals are filled.", "By Löwdin's projections, V1's d orbitals hold 3.23 electrons, and dxy + dx²−y² − (dxz + dyz)/2 − dz² is −0.34, with z along the axis of Vzz; V2's d orbitals hold 3.16 electrons, and dxy + dx²−y² − (dxz + dyz)/2 − dz² is +0.50, with z along the axis of Vzz. These counts move charge from anions to cations, so they compare only between sites with like neighbours, and to about 0.03 electron. A positive imbalance makes Vzz more positive, but uneven p orbitals, which aren't counted, often outweigh it.", "Where the asymmetry is near 1, Vzz's sign and axis say little.", "The remaining notes are on the crystal's structure and ground state.", "The crystal's structure is within 0.1 Å of space group C2.", "The crystal's relaxation began in space group I-4 with 12 atoms in the primitive cell, and didn't keep that symmetry.", "The ground state's moments on plutonium are the spins alone, without the orbital moments that spin–orbit coupling brings. The real moments on plutonium, and their order, may be quite different, or they may vanish.", "The electrons with a U may settle in several states, and this is the lowest that a search found in this cell."]}, "run_times": {"this_property": ["r²SCAN+U single point with electric field gradients (48 atoms, 80 k-points, spin-polarised): 20 min on 16 vCPUs (Intel Xeon).", "r²SCAN+U single point (48 atoms, 80 k-points, spin-polarised): 17 min on 16 vCPUs (Intel Xeon).", "Together these used 9.8 vCPU-hours."]}}